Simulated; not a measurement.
{"formula": "Tl3PaU2Te6", "space_group": "C2/m", "property": "Bader charges", "method": {"name": "r²SCAN+rVV10, with Bader's analysis of the density", "program": "our DFT code", "known_error": "In our tests on over 100 crystals, our DFT code's and VASP's mean charges of an element differed by 0.01 e in the median, and by about 0.3 e at most, in perchlorates, where our DFT code's match a calculation with all the electrons."}, "notes": ["A Bader charge is not an oxidation state: in a salt it's usually smaller, and in an alloy it also counts how the atoms share the space.", "Our own script averages the atoms' charges, and gives any maximum of the density on a bond between two like atoms of a non-metal or metalloid to those atoms.", "Electrons between the atoms, as in an electride, count as an atom's unless the density has a maximum there.", "The values leave out spin–orbit coupling.", "The remaining notes are on the crystal's structure and ground state.", "Few compounds of Pa have been made, so a missing competing phase is likelier than usual.", "A partly filled 5f shell has several states in r²SCAN, and a calculation can end in one that is up to 0.1 eV per atom above the lowest, with another gap and another ranking of the magnetic orders. In our tests, r²SCAN's volumes for metals with moments on uranium, plutonium or americium ran from 6% too small to 15% too large.", "The ground state's moments on protactinium and uranium are the spins alone, without the orbital moments that spin–orbit coupling brings. The real moments on protactinium and uranium, and their order, may be quite different, and in many such metals they vanish.", "DFT can miss strong correlation in the 5f bands of protactinium and uranium, so the real states at the Fermi level may be quite different.", "r²SCAN+rVV10 can give a metal moments that are too large, or that the real one lacks, and can choose the wrong order."], "caution": "The crystal's structure or ground state is in some doubt; see the notes after the results.", "structure": {"cell": {"a": 7.581, "b": 13.248, "c": 8.69, "beta": 107.21}, "sites": [["Tl", "2a", 0, 0, 0], ["Tl", "4g", 0, 0.3318, 0], ["Pa", "2d", 0, 0.5, 0.5], ["U", "4h", 0, 0.1655, 0.5], ["Te", "4i", 0.2452, 0, 0.7249], ["Te", "8j", 0.2389, 0.3347, 0.7228]], "relaxed_in": "r²SCAN+rVV10", "starting_structure": "a calculated one from the Alexandria database"}, "values": {"mean_charges_e": {"Tl": 0.49, "Pa": 1.75, "U": 1.6, "Te": -1.07}, "mean_basin_volumes_Å3": {"Tl": 31.7, "Pa": 24.3, "U": 24.7, "Te": 41.3}}, "ground_state": {"method": "r²SCAN+rVV10", "program": "our DFT code", "energy_above_hull_meV_per_atom": 18, "magnetic_order": "antiferromagnetic", "kind_of_order_is_decided_in_this_method": false}, "notes_on_the_results": {"notes": ["The remaining notes are on the crystal's structure and ground state.", "The magnetic order is undecided, since the lowest states are too close to rank with confidence.", "Spin–orbit coupling takes the ground state's density of states at the Fermi level from 0.26 to 0.36 per eV per atom."]}, "run_times": {"this_property": ["Our DFT code, r²SCAN+rVV10 single point with Bader charges (24 atoms, 120 k-points, spin-polarised): 9.6 min on 16 vCPUs (Intel Xeon)."]}}